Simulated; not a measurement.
{"formula": "MgPtAu", "space_group": "Cmcm", "property": "Bader charges", "method": {"name": "r²SCAN, with Bader's analysis of the density", "program": "our DFT code", "known_error": "In our tests on over 100 crystals, our DFT code's and VASP's mean charges of an element differed by 0.01 e in the median, and by about 0.3 e at most, in perchlorates, where our DFT code's match a calculation with all the electrons."}, "notes": ["A Bader charge is not an oxidation state: in a salt it's usually smaller, and in an alloy it also counts how the atoms share the space.", "Our own script averages the atoms' charges, and gives any maximum of the density on a bond between two like atoms of a non-metal or metalloid to those atoms.", "Electrons between the atoms, as in an electride, count as an atom's unless the density has a maximum there.", "The values leave out spin–orbit coupling."], "structure": {"cell": {"a": 3.953, "b": 12.264, "c": 4.07}, "sites": [["Mg", "4c", 0, 0.1006, 0.25], ["Pt", "4c", 0, 0.7499, 0.25], ["Au", "4c", 0, 0.4191, 0.25]], "relaxed_in": "r²SCAN", "starting_structure": "a calculated one from the Alexandria database"}, "values": {"mean_charges_e": {"Mg": 1.64, "Pt": -0.78, "Au": -0.86}, "mean_basin_volumes_Å3": {"Mg": 5.4, "Pt": 20.2, "Au": 23.7}}, "ground_state": {"method": "r²SCAN", "program": "our DFT code", "energy_above_hull_meV_per_atom": 76, "magnetic_order": "none"}, "run_times": {"this_property": ["Our DFT code, r²SCAN single point with Bader charges (6 atoms, 864 k-points): 35 s on 4 vCPUs (Intel Xeon)."]}}